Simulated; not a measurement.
{"formula": "Ba4LaTiNb3O15", "space_group": "P3m1", "property": "second-order optical susceptibility", "method": {"name": "r²SCAN perturbation theory to third order, for the electrons at low frequency with the ions held", "program": "The DFT code, with our own scripts for the figures over directions", "known_error": "In our tests on 17 crystals with gaps over 1.5 eV in r²SCAN, a main entry was typically 15% from the one measured with infrared light and at worst 3 times it, in NaNO₂, and small entries were far rougher."}, "notes": ["The response has local fields but no excitons, and keeps r²SCAN's own gap, which is about 3.1 eV on its k-mesh, though a mesh can miss the band edges.", "d is half of χ⁽²⁾, in Voigt's notation with x along a and z along c. Symmetry, and Kleinman's at low frequency, gives the entries that aren't listed, and all change sign in the inverted crystal.", "A powder's d is Kurtz and Perry's root mean square over orientations, which ignores phase matching. The largest d is a size, without its sign.", "Miller's ratio is the powder's d over the cube of the mean linear susceptibility.", "The remaining notes are on the crystal's structure and ground state.", "In a wide-gap oxide of Ti, V, Nb, Ta, Mo or W, the gap in r²SCAN is typically 0 to 15% below the measured edge of absorption, by our tests."], "caution": "Some of these results are doubtful; see the notes after them.", "values": {"powder_d_pm_per_V": 0.55, "largest_d_with_pump_and_harmonic_polarised_alike_pm_per_V": 0.7, "light_polarised_for_that_d": "at θ = 85° from z and φ = 30° from x", "d_pm_per_V": {"d22": 0.69, "d33": 0.68, "d31": -0.07}, "refractive_indices_for_light_polarised": {"across c": 2.262, "along c": 2.116}, "miller_ratio_pm_per_V": 0.009}, "structure": {"cell": {"a": 5.74, "c": 11.68}, "sites": [["Ba", "1a", 0, 0, 0], ["Ba", "1a", 0, 0, 0.3691], ["Ba", "1b", "1/3", "2/3", 0.1486], ["Ba", "1c", "2/3", "1/3", 0.5771], ["La", "1b", "1/3", "2/3", 0.7879], ["Ti", "1a", 0, 0, 0.6806], ["Nb", "1b", "1/3", "2/3", 0.4761], ["Nb", "1c", "2/3", "1/3", 0.259], ["Nb", "1c", "2/3", "1/3", 0.8844], ["O", "3d", 0.1695, 0.8305, 0.5827], ["O", "3d", 0.4967, 0.5033, 0.9532], ["O", "3d", 0.4977, 0.5023, 0.3844], ["O", "3d", 0.8311, 0.1689, 0.1858], ["O", "3d", 0.8359, 0.1641, 0.7691]], "relaxed_in": "r²SCAN", "starting_structure": "a calculated one from the Materials Project"}, "ground_state": {"method": "r²SCAN", "program": "dft", "energy_above_hull_meV_per_atom": 15, "magnetic_order": "none"}, "notes_on_the_results": {"notes": ["A vibration at Γ is imaginary, at 97i cm⁻¹, so in r²SCAN the crystal would distort, unless zero-point motion or heat holds it. The values are for the structure as it stands.", "The remaining notes are on the crystal's structure and ground state.", "Learned potentials relaxed some other structures of this formula and put them higher, and DFT didn't calculate them, so one may still be lower."]}, "run_times": {"this_property": ["r²SCAN DFPT Raman tensors and χ⁽²⁾ with their ground state (24 atoms, 18 k-points, 32-point k-mesh for the density and further k-points of its own for the field's response): 5.2 min on 16 vCPUs (Intel Xeon)."]}}